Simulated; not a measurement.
{"formula": "Li2CdCl4", "space_group": "Imma", "property": "relaxed structure and formation energy", "method": {"name": "r²SCAN", "program": "dft", "known_error": "On oxides and halides in our tests, it missed measured formation enthalpies by 0.07 eV per atom and volumes by 1% on average. Its competing phases and elements may have used any of our builds. Put on one zero, their energies agreed within 0.13 meV per atom in nine of ten, but about one magnetic run in fifty ended in another state."}, "notes": ["A learned potential took the relaxation's first steps, and DFT finished it. No distortion of lower symmetry was looked for, except any that an order of spins or orbitals brings, so the crystal may be unstable against one.", "The hull is built from a list of measured and predicted phases of these elements, in the same method. Most of those were relaxed by a learned potential and then loosely by DFT, which in a few left the potential's cell as it was.", "A label such as Li1 counts that element's sites, in the structure's order.", "The formation energy is relative to bcc Li, hcp Cd and Cl₂ molecules.", "The relaxed crystal is itself among the listed phases, one from the Materials Project.", "The gap of a halide in r²SCAN is typically 25 to 35% too narrow, by our tests."], "values": {"formation_energy_eV_per_atom": -1.774, "energy_above_hull_meV_per_atom": 0, "cohesive_energy_eV_per_atom": 3.12, "band_gap_eV": 4.39, "gap_is_direct": true, "least_direct_gap_eV": 4.39, "density_g_per_cm3": 2.95, "volume_Å3_per_atom": 21.54, "magnetic_order": "none", "dimensions_of_bonding": 3, "is_polar": false, "nearest_neighbours_Å": {"Li–Cl": 2.38, "Cd–Cl": 2.59}, "neighbours": {"Li1": "6 Cl (4 at 2.58 and 2 at 2.60 Å) [LiCl₆ octahedron]", "Li2": "4 Cl (2 at 2.38 and 2 at 2.43 Å) [LiCl₄ tetrahedron, angles 102 to 119°]", "Cd": "6 Cl (2 at 2.59 and 4 at 2.66 Å) [CdCl₆ octahedron]", "Cl1": "3 Li (1 at 2.38 and 2 at 2.58 Å) and 1 Cd at 2.59 Å", "Cl2": "2 Li at 2.43 and 2.60 Å and 2 Cd at 2.66 Å"}, "shortest_distances_of_other_pairs_Å": {"Li–Li": 3.72, "Li–Cd": 3.76, "Cd–Cd": 3.83}, "lowest_mixture_of_other_formulas": [{"formula": "LiCl", "space_group": "Fm-3m", "share_of_atoms": 0.571, "formation_energy_eV_per_atom": -2.071, "structure_is_from": "the Materials Project"}, {"formula": "CdCl2", "space_group": "R-3m", "share_of_atoms": 0.429, "formation_energy_eV_per_atom": -1.378, "structure_is_from": "the Materials Project"}], "energy_above_that_mixture_meV_per_atom": -1}, "structure": {"cell": {"a": 7.448, "b": 7.665, "c": 10.566}, "sites": [["Li", "4c", 0.25, 0.25, 0.25], ["Li", "4e", 0, 0.25, 0.6407], ["Cd", "4a", 0, 0, 0], ["Cl", "8h", 0, 0.0173, 0.2448], ["Cl", "8i", 0.2467, 0.25, 0.0036]], "relaxed_in": "r²SCAN", "before_relaxation": {"source": "a calculated one from the Materials Project", "space_group": "Imma", "cell": {"a": 7.457, "b": 7.664, "c": 10.506}, "sites": [["Li", "4c", 0.25, 0.25, 0.25], ["Li", "4e", 0, 0.25, 0.6378], ["Cd", "4a", 0, 0, 0], ["Cl", "8h", 0, 0.0168, 0.2465], ["Cl", "8i", 0.2472, 0.25, 0.0049]]}}, "notes_on_the_results": {"notes": ["Through its 6 Cl, Li1 shares edges with 2 Li and 4 Cd, and corners with 6 Li (Li–Cl–Li 126 to 128°). Through its 4 Cl, Li2 shares corners with 6 Li (Li–Cl–Li 126 to 128°) and 6 Cd. Through its 6 Cl, Cd shares edges with 4 Li and 2 Cd, and corners with 6 Li.", "Learned potentials relaxed some other structures of this formula and put them higher, and DFT didn't calculate them, so one may still be lower. The nearest are in space groups Fd-3m, Pbam and Pnma, and are estimated to lie about 25, 30 and 50 meV per atom higher.", "No moments survive from a start with parallel spins.", "The band gap is direct, at Γ."]}, "run_times": {"relaxation_and_ground_state": ["r²SCAN single point, 2 runs (14 atoms): 7 s (3×3×3 k-mesh, spin-polarised) and 8 s (5×5×5 k-mesh) on 4 vCPUs (AMD EPYC 9R45).", "r²SCAN relaxation (14 atoms, 3×3×3 k-mesh, 5 steps): 21 s on 4 vCPUs (AMD EPYC 7R43).", "r²SCAN single point with band energies (14 atoms, 3×3×3 k-mesh, bands at 54 k-points): 8 s on 16 vCPUs (Intel Xeon).", "r²SCAN single point with band energies (14 atoms, 3×3×3 k-mesh, bands at 4 k-points): 9 s on 4 vCPUs (Intel Xeon).", "Together these used 5.1 vCPU-minutes."]}}